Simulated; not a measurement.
{"formula": "LiBH4", "space_group": "P6_3mc", "property": "lattice thermal conductivity", "of": {"temperature_K": 300}, "method": {"name": "harmonic phonons by finite displacements in r²SCAN", "program": "Our DFT code for the forces and phonopy 4.13 for the interpolation, with our own scripts for the force constants and sums", "known_error": "In our tests of r²SCAN, 11 of 136 crystals with a measured structure had an imaginary mode, and in 7 crystals whose lowest mode was at 20i to 73i cm⁻¹, VASP's lay within 9 cm⁻¹ of it."}, "notes": ["The remaining notes are on the crystal's structure and ground state.", "A real form can lie above another if it is made at high pressure or temperature. DFT can also misrank two forms, as r²SCAN puts rutile above anatase, and hcp Co above bcc.", "The gap in r²SCAN is typically 20 to 30% too narrow, by our tests."], "caution": "Some of these results are doubtful; see the notes after them.", "values": {"conductivity_W_per_m_K": null}, "structure": {"cell": {"a": 4.186, "c": 7.231}, "sites": [["Li", "2b", "1/3", "2/3", 0], ["B", "2b", "1/3", "2/3", 0.4281], ["H", "2b", "1/3", "2/3", 0.2606], ["H", "6c", 0.1757, 0.8243, 0.4852]], "relaxed_in": "r²SCAN", "starting_structure": "a calculated one from the Materials Project"}, "ground_state": {"method": "r²SCAN", "program": "our DFT code", "energy_above_hull_meV_per_atom": 35, "magnetic_order": "none"}, "notes_on_the_results": {"notes": ["No conductivity was calculated, since the Boltzmann equation needs every phonon to be real.", "There are imaginary modes at 12 of the 12 wavevectors that were calculated. The lowest calculated mode is 273i cm⁻¹ at M. It has 97% of its kinetic energy on H. H moves furthest. So the crystal would distort at 0 K, unless zero-point motion prevents it. Heat can make such a structure stable, which harmonic phonons can't show.", "The remaining notes are on the crystal's structure and ground state.", "The crystal lies 35 meV per atom above another structure of this formula, one from the Materials Project in space group Pnma."]}, "run_times": {"this_property": ["Our DFT code, r²SCAN single point, 11 runs (12 atoms, 192 k-points): 8 to 15 s each on 4 vCPUs (Intel Xeon), summing to 2.1 min.", "Our DFT code, r²SCAN single point, 123 runs: from 5 s (24 atoms, 96 k-points) to 23 s (48 atoms, 48 k-points) on 16 vCPUs, summing to 27 min.", "Our DFT code, r²SCAN DFPT permittivity and Born charges with their ground state (12 atoms, 144 k-points, further k-points of its own for the field's response): 8 s on 16 vCPUs (Intel Xeon).", "phonopy, phonon spectrum and thermal properties from given force constants (12 atoms): 8 s on 4 vCPUs (Intel Xeon).", "phonopy, phonon density of states from given force constants (12 atoms): 4 s on 4 vCPUs (Intel Xeon).", "Together these used 7.5 vCPU-hours."]}}